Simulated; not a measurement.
{"formula": "Sr2InTaO6", "space_group": "P2_1/c", "property": "point defect", "of": {"defect": "Sr vacancy"}, "method": {"name": "HSE06 supercell at one k-point, with the atoms held where r²SCAN left them after a search in PBEsol, and corrected for its size", "program": "VASP 6.6.1, with our DFT code for the band gap and the permittivities, and pydefect 0.10.1 for the correction", "known_error": "This sort of defect wasn't checked systematically, but donors' levels deeper than 0.1 eV were 0.3 eV from measured ones on average, and anion vacancies' 0.5 eV; it binds localised holes less deeply than our study in r²SCAN, by up to 2 eV in the widest gaps."}, "notes": ["Charges from +4 to −2 were calculated, in a supercell of 80 atoms whose images lie 11.5 Å apart. There, at one mean-value k-point, away from Γ, VASP relaxed 66 defect structures with PBEsol, and then, with r²SCAN, the best at each charge that the defect held. A relaxation stops, often at its first step in the second functional, once it is predicted to gain under 4 meV more in the first or 8 meV in the second, and that gain is counted. One that runs out of steps may have up to 50 meV left. The size correction (after Kumagai and Oba) uses a static permittivity of 20 to 23 by axis.", "At a charge of 0 or above, the vacancy's holes can bond the anions around it in many ways. So further starting structures brought those anions together, or moved one towards the empty site. The most promising new structures, if any, were also relaxed in r²SCAN, and count where it finds them clearly lower. A still lower one isn't ruled out.", "Each charge's spin was chosen at a k-point that splits degenerate levels, and in PBEsol unless another came close there, so a higher one may be the true one. Only the nearest neighbours are listed, so longer bonds may be left out.", "The remaining notes are on the crystal's structure and ground state.", "In a wide-gap oxide of Ti, V, Nb, Ta, Mo or W, the gap in r²SCAN is typically 0 to 15% below the measured edge of absorption, by our tests."], "caution": "Some of these results are doubtful; see the notes after them.", "structure": {"cell": {"a": 5.735, "b": 5.766, "c": 9.933, "beta": 125.19}, "sites": [["Sr", "4e", 0.2555, 0.0292, 0.7496], ["In", "2a", 0, 0, 0], ["Ta", "2d", 0.5, 0, 0.5], ["O", "4e", 0.1913, 0.0158, 0.2606], ["O", "4e", 0.2623, 0.7064, 0.0352], ["O", "4e", 0.3327, 0.2264, 0.0375]], "relaxed_in": "r²SCAN", "starting_structure": "a measured one from the Crystallography Open Database"}, "values": {"host_band_gap_eV": 5.84, "stable_charges": null, "transition_levels": [{"charges": "+2/+1", "above_valence_band_eV": 0.63, "below_conduction_band_eV": 5.22}, {"charges": "+1/-2", "above_valence_band_eV": null, "below_conduction_band_eV": null}]}, "ground_state": {"method": "r²SCAN", "program": "our DFT code", "energy_above_hull_meV_per_atom": 0, "magnetic_order": "none"}, "notes_on_the_results": {"notes": ["VASP then ran HSE06 on six of the defect's structures and on the perfect cell, with the atoms held. Those are the states that were stable in r²SCAN or might become so, and the hybrid hasn't tested any other charge. The valence-band top is the perfect cell's highest level, moved by r²SCAN's step from its k-point to the true top, and the gap of 5.8 eV is HSE06's by our DFT code. These values leave out spin–orbit coupling, which narrows the ground state's gap by 0.03 eV.", "The study in r²SCAN has these doubts. The closed shell at a charge of 0 came out unstable beside a stable open one, from whose structure it wasn't started. So a lower form or spin of it may have been missed, and its energy and levels aren't settled. With the Fermi level at the conduction-band bottom, In on Sr's site and a distant vacancy of In together may cost less, so there this vacancy may turn into such a pair. By this method a hole also traps itself in the perfect crystal, by 0.59 eV, so no more than the rest of its depth binds it to the defect. The hybrid ran only on its structures, so a level beside a charge of 0 isn't settled here either.", "A hybrid can put a charge's structures and spins in another order than r²SCAN does, and tends to favour bonds between anions. So any other one that r²SCAN had relaxed was to be repeated too, if by r²SCAN's differences of energy it would come within 0.2 eV of being stable in HSE06, within 0.5 eV at a charge that HSE06 hadn't yet run, or within 0.8 eV where it has more such bonds than r²SCAN's choice. That added one run, at a charge of +2, but that changes none of the stable states. One further state at a charge of +3 was left out, since r²SCAN holds its carriers only loosely. It may be stable all the same.", "The level (+2/+1) lies 0.63 eV above the valence-band top and 5.22 eV below the conduction-band bottom. (+1/−2) isn't settled, and came out 1.09 eV above the valence-band top and 4.76 eV below the conduction-band bottom. It takes more than one electron at once (negative U), and there the charge 0 lies 0.14 eV higher and −1 lies 0.08 eV higher.", "At a charge of −2, its 8 nearest O (at first 2.52 to 2.86 Å away) move about 0.15 Å outwards. At a charge of +1, with one unpaired electron and 95% of the atoms' spin on two O, one O atom nearby moves 1.1 Å, and then has 1 O at 1.34 Å, while one other O atom moves 1.0 Å. At a charge of +2, with two unpaired electrons and 94% of the atoms' spin on two O, one O atom nearby moves 2.1 Å, into the empty site, and then has 1 O at 1.24 Å.", "At a charge of +2, HSE06 leaves a force of 2.4 eV/Å, net of any in the perfect cell, on an atom, so that state might gain up to some tenths of an eV by relaxing. With self-interaction taken out, the study in r²SCAN traps a hole 1.33 eV from the valence-band top, at a charge of −1. Methods can differ by half an eV or more on such a carrier, even on one structure.", "Where this defect's charge is +4, +2 or +1, an atom has left its site, or a carrier lies some way off, so the defect has no clear centre. The size correction's point charge is then put at whichever of several places, among the defect's parts, makes the correction largest. One point charge describes so extended a defect only roughly, so those energies and their levels are less sure.", "In the study in r²SCAN, the last hole at a charge of +2 is bound hardly more deeply, if at all, than one that traps itself in the perfect crystal, which gains 0.59 eV with its self-interaction avoided. So it may belong or pass to the host, and that charge may not be stable. In such a compound of Ta, HSE06's gap may be too wide as well as too narrow, and the levels' depths err with it.", "Separate calculations, on this crystal or similar ones, suggest that, at a charge of +4, the vacancy may have a lower structure than this search found, in which an atom of another element has left its own site for the empty one. So the values that this is estimated to change most aren't given, and others may be off by some tenths of an eV. The other values and notes are for the structures that were found, which may persist behind a barrier that wasn't calculated."]}, "run_times": {"this_property": ["Our DFT code, r²SCAN single point (20 atoms, 36 k-points): 16 s on 4 vCPUs (Intel Xeon).", "Our DFT code, HSE06 single point with band energies (20 atoms, 24 k-points, bands at 6 k-points): 62 s on 16 vCPUs (AMD EPYC).", "Our DFT code, r²SCAN single point with band energies (20 atoms, 64 k-points, bands at 4 k-points): 21 s on 4 vCPUs (Intel Xeon).", "Our DFT code, r²SCAN DFPT Γ-point phonons, permittivity and Born charges with their ground state (20 atoms, 36 k-points, further k-points of its own for the field's response): 56 s on 16 vCPUs (AMD EPYC).", "pydefect, finite-size charge corrections, 64 runs: 1 to 4 s each on 4 vCPUs, summing to 2.1 min.", "Its runs, timed or not, include those on the perfect crystal, and the semilocal search for the defect's structures."]}}